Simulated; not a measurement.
{"formula": "VCr2B2", "space_group": "P4/mbm", "property": "electric field gradients and quadrupole couplings", "method": {"name": "r²SCAN", "program": "dft", "known_error": "In our tests on 74 crystals, 83 quadrupole couplings of various elements lay typically 10% from the measured ones, and within 25% four times in five, though small ones can be far off."}, "notes": ["The gradients are for atoms at rest. Vzz is the tensor's principal value of largest size. A coupling is the size of eQVzz/h, for the isotope's tabulated quadrupole moment Q (Stone, IAEA, INDC(NDS)-0833, 2021).", "The remaining notes are on the crystal's structure and ground state.", "r²SCAN puts the magnetic metals Cr, Fe and Co too low in energy beside many of their compounds, so one that has been made can seem unstable, most of all where that element is among its competing phases."], "caution": "Some of these results are doubtful; see the notes after them.", "values": {"sites": {"V": {"Vzz_1e21_V_per_m2": -0.23, "asymmetry": 0.0, "isotope": "51V", "quadrupole_coupling_size_MHz": 0.291, "highest_NQR_line_MHz": 0.062}, "Cr": {"Vzz_1e21_V_per_m2": 0.81, "asymmetry": 0.64, "isotope": "53Cr", "quadrupole_coupling_size_MHz": 2.94, "highest_NQR_line_MHz": 1.57}, "B": {"Vzz_1e21_V_per_m2": 0.29, "asymmetry": 0.64, "Vzz_axis": "along c", "isotope": "11B", "quadrupole_coupling_size_MHz": 0.286, "highest_NQR_line_MHz": 0.153}}}, "structure": {"cell": {"a": 5.616, "c": 2.886}, "sites": [["V", "2a", 0, 0, 0], ["Cr", "4h", 0.1776, 0.6776, 0.5], ["B", "4g", 0.387, 0.887, 0]], "relaxed_in": "r²SCAN", "starting_structure": "a calculated one from the Open Quantum Materials Database"}, "ground_state": {"method": "r²SCAN", "program": "dft", "energy_above_hull_meV_per_atom": 83, "magnetic_order": "none"}, "notes_on_the_results": {"notes": ["By Löwdin's projections, B's p orbital along the axis of Vzz holds 0.87 electrons, and the two across it 0.91 each on average. These counts move charge from anions to cations, so they compare only between sites with like neighbours, and to about 0.03 electron. In our tests an imbalance of under 0.2 electron followed the gradient poorly.", "At V and Cr, a coarser mesh of k-points may change the gradient by up to a quarter, or by 0.04 × 10²¹ V/m² where it is small."]}, "run_times": {"this_property": ["r²SCAN single point with electric field gradients (10 atoms, 4,320 k-points): 13 s on 16 vCPUs (AMD EPYC).", "r²SCAN single point with electric field gradients (10 atoms, 1,920 k-points): 22 s on 4 vCPUs (AMD EPYC).", "r²SCAN single point (10 atoms, 980 k-points): 13 s on 4 vCPUs (AMD EPYC).", "Together these used 5.8 vCPU-minutes."]}}